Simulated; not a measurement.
{"formula": "CeTi2O6", "space_group": "C2/c", "property": "Bader charges", "method": {"name": "r²SCAN, with Bader's analysis of the density", "program": "our DFT code", "known_error": "In our tests on over 100 crystals, our DFT code's and VASP's mean charges of an element differed by 0.01 e in the median, and by about 0.3 e at most, in perchlorates, where our DFT code's match a calculation with all the electrons."}, "notes": ["A Bader charge is not an oxidation state: in a salt it's usually smaller, and in an alloy it also counts how the atoms share the space.", "Our own script averages the atoms' charges, and gives any maximum of the density on a bond between two like atoms of a non-metal or metalloid to those atoms.", "The remaining notes are on the crystal's structure and ground state.", "A real form can lie above another if it is made at high pressure or temperature. DFT can also misrank two forms, as r²SCAN puts rutile above anatase, and hcp Co above bcc.", "The gap in r²SCAN is typically 20 to 30% too narrow, by our tests."], "caution": "The crystal's structure or ground state is in some doubt; see the notes after the results.", "values": {"mean_charges_e": {"Ce": 2.49, "Ti": 2.32, "O": -1.19}, "mean_basin_volumes_Å3": {"Ce": 15.4, "Ti": 6.8, "O": 12.8}}, "structure": {"cell": {"a": 10.556, "b": 8.559, "c": 5.164, "beta": 114.81}, "sites": [["Ce", "4e", 0, 0.1873, 0.25], ["Ti", "8f", 0.2283, 0.4188, 0.9386], ["O", "8f", 0.1358, 0.4112, 0.5344], ["O", "8f", 0.1376, 0.0469, 0.6439], ["O", "8f", 0.1389, 0.2548, 0.04]], "relaxed_in": "r²SCAN", "starting_structure": "a calculated one from the Materials Project"}, "ground_state": {"method": "r²SCAN", "program": "our DFT code", "energy_above_hull_meV_per_atom": 40, "magnetic_order": "none"}, "notes_on_the_results": {"notes": ["The remaining notes are on the crystal's structure and ground state.", "Another structure of this formula, one from the Materials Project in space group C2/m, lies 35 meV per atom below the crystal."]}, "run_times": {"this_property": ["Our DFT code, r²SCAN single point with Bader charges (18 atoms, 180 k-points): 18 s on 16 vCPUs (AMD EPYC)."]}}